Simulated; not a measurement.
{"formula": "NaErWMoO8", "space_group": "I-4", "property": "refractive index and optical absorption", "method": {"name": "r²SCAN by independent particles, moved to HSE06's gap, without excitons, local fields, phonons or spin–orbit coupling", "program": "our DFT code", "known_error": "We have no test with 4f electrons held in the core, and in our tests on 54 other crystals with direct gaps over 1.2 eV, it missed the refractive index measured below the gap by 3% on average."}, "notes": ["If p, d or f levels of W form a band edge, spin–orbit coupling mixes them, which can brighten a weak or forbidden transition, though not one that parity forbids, and can shrink the spread between polarisations. The 4f electrons of Er are held in the core, so every transition from or to them is missing, and the real crystal can absorb light below these onsets.", "The onsets share the error of HSE06's gap. In our tests on 35 oxides of early transition metals to which it gave over 4 eV, HSE06's gap was always wider than the measured one, mostly an edge of absorption, by 1.0 eV on average.", "The remaining notes are on the crystal's structure and ground state.", "Er is calculated as trivalent, with its 4f electrons held in the core, so their moment and levels are left out. Its PAW file is pslibrary's, regenerated with an added f projector that was set by agreement with VASP.", "The gap in r²SCAN is usually too narrow, but the 4f levels that are left out, above all Pr's and Tb's, can really lie inside a wide gap, and make the real one narrower still.", "The ground state's values with spin–orbit coupling are our DFT code's without it, plus the changes that VASP finds in r²SCAN, since our DFT code can't add it with our PAW files that hold 4f electrons in the core."], "structure": {"cell": {"a": 5.162, "c": 11.149}, "sites": [["Na", "2a", 0, 0, 0], ["Er", "2c", 0, 0.5, 0.25], ["W", "2b", 0, 0, 0.5], ["Mo", "2d", 0, 0.5, 0.75], ["O", "8g", 0.1479, 0.2458, 0.4098], ["O", "8g", 0.166, 0.7438, 0.8322]], "relaxed_in": "r²SCAN", "starting_structure": "a calculated one from the Open Quantum Materials Database"}, "values": {"refractive_index_at_long_wavelengths": 2.06, "electronic_permittivity": 4.26, "refractive_index_at_589_nm": 2.11, "refractive_index_at_589_nm_by_polarisation": {"across c": 2.14, "along c": 2.06}, "birefringence_at_long_wavelengths": 0.075, "birefringence_at_589_nm": 0.083, "abbe_number": 30, "onset_of_direct_absorption_at_1_per_μm_eV": 4.8, "onset_above_band_gap_eV": 0.07, "onset_of_direct_absorption_at_10_per_μm_eV": 5.17, "direct_absorption_at_589_nm_per_μm": 0, "efficiency_of_an_ideal_solar_cell_0.5_μm_thick_by_direct_absorption_percent": 0.0}, "ground_state": {"method": "r²SCAN", "program": "our DFT code", "energy_above_hull_meV_per_atom": 0, "magnetic_order_without_4f_moments": "none"}, "notes_on_the_results": {"notes": ["Every transition is moved up by 1.07 eV, which makes the least direct gap 4.75 eV, as in HSE06. The band gap in HSE06 is 4.73 eV, and without phonons nothing is absorbed between the two.", "The transition across r²SCAN's least direct gap, at Γ, is weak: its Kane energy 2|p|²/m is 0.07 eV, as a mean over polarisations (0.10 across c and 0.00 along c). That is summed over the 2 transitions within about 0.03 eV of the lowest. The first transition at that point whose mean Kane energy is 1 eV or more lies 1.10 eV higher.", "Some polarisation reaches 1 per μm at 4.78 eV, and at 4.98 eV all of them do, a spread of 0.20 eV. By axis, it is first reached at 4.78 eV across c and 4.98 eV along c.", "Up to 12 eV, the mean ε₂, smoothed by 0.1 eV, has peaks of 5.6 at 6.3 eV and 6.5 at 9.6 eV."]}, "run_times": {"this_property": ["Our DFT code, HSE06 single point with band energies (12 atoms, 32 k-points, bands at 4 k-points): 40 s on 16 vCPUs (Intel Xeon).", "Our DFT code, r²SCAN single point with independent-particle optics (12 atoms, 128 k-points, 97 bands, k·p interpolation between the k-points): 78 s on 4 vCPUs (Intel Xeon).", "Our DFT code, r²SCAN single point with independent-particle optics (12 atoms, 128 k-points, 1 k-point for the optics, 36 empty bands): 30 s on 4 vCPUs (Intel Xeon).", "Together these used 18 vCPU-minutes."]}}